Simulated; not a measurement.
{"formula": "V3Mn", "space_group": "Cmcm", "property": "electric field gradients and quadrupole couplings", "method": {"name": "r²SCAN", "program": "dft", "known_error": "In our tests on 74 crystals, none a known magnet or with a U, 83 quadrupole couplings lay typically 10% from the measured ones, but small ones can be far off, and in four salts with nearly degenerate d orbitals Fe's Mössbauer splittings were mostly 1.6 to 3 times too large."}, "notes": ["The gradients are for atoms at rest. Vzz is the tensor's principal value of largest size. A coupling is the size of eQVzz/h, for the isotope's tabulated quadrupole moment Q (Stone, IAEA, INDC(NDS)-0833, 2021). A site's number counts its element's sites in the structure's order.", "The gradients are those of the magnetic state, whose order, uneven filling of the orbitals or slight distortion can give a site a gradient or an asymmetry that the structure's symmetry forbids. Where it makes a site's atoms differ, the largest is given. An NQR line leaves out the hyperfine field of that order, which would split it.", "The remaining notes are on the crystal's structure and ground state.", "r²SCAN can give a metal moments that are too large, or that the real one lacks, and can choose the wrong order."], "caution": "Some of these results are doubtful; see the notes after them.", "structure": {"cell": {"a": 8.303, "b": 8.407, "c": 2.954}, "sites": [["V", "4c", 0, 0.1252, 0.25], ["V", "8g", 0.2465, 0.3749, 0.25], ["Mn", "4c", 0, 0.6265, 0.25]], "relaxed_in": "r²SCAN", "starting_structure": "a calculated one from the Alexandria database"}, "values": {"sites": {"V1": {"Vzz_1e21_V_per_m2": 0.59, "asymmetry": 0.27, "Vzz_axis": "along a", "isotope": "51V", "quadrupole_coupling_size_MHz": 0.737, "highest_NQR_line_MHz": 0.157}, "V2": {"Vzz_1e21_V_per_m2": 2.0, "asymmetry": 0.07, "Vzz_axis": "at 56° to its shortest bond (to Mn)", "isotope": "51V", "quadrupole_coupling_size_MHz": 2.51, "highest_NQR_line_MHz": 0.538}, "Mn": {"Vzz_1e21_V_per_m2": 1.98, "asymmetry": 0.73, "isotope": "55Mn", "quadrupole_coupling_size_MHz": 15.8, "highest_NQR_line_MHz": 4.38}}}, "ground_state": {"method": "r²SCAN", "program": "dft", "energy_above_hull_meV_per_atom": 50, "magnetic_order": "antiferromagnetic"}, "notes_on_the_results": {"notes": ["By Löwdin's projections, V1's d orbitals hold 4.02 electrons, and dxy + dx²−y² − (dxz + dyz)/2 − dz² is −0.05, with z along the axis of Vzz; V2's d orbitals hold 4.04 electrons, and dxy + dx²−y² − (dxz + dyz)/2 − dz² is +0.01, with z along the axis of Vzz. These counts move charge from anions to cations, so they compare only between sites with like neighbours, and to about 0.03 electron. A positive imbalance makes Vzz more positive, but uneven p orbitals, which aren't counted, often outweigh it.", "At Mn, a coarser mesh of k-points may change the gradient by up to a quarter, or by 0.04 × 10²¹ V/m² where it is small.", "The remaining notes are on the crystal's structure and ground state.", "Another structure of this formula, one from Alexandria in space group Immm, lies 33 meV per atom below the crystal."]}, "run_times": {"this_property": ["r²SCAN single point with electric field gradients, 2 runs (8 atoms, spin-polarised): 2.8 min (1,782 k-points) and 4.7 min (3,724 k-points) on 16 vCPUs (Intel Xeon).", "r²SCAN single point (8 atoms, 900 k-points, spin-polarised): 60 s on 16 vCPUs (Intel Xeon).", "Together these used 2.3 vCPU-hours."]}}